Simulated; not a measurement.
{"material": "amorphous SiO₂/largely crystalline HfO₂ with an oxide layer of 50% Ge and 50% In", "family": "dipole layers between amorphous silica and largely crystalline hafnia", "design": {"dopant": "In", "codopant": "Ge", "share": 50}, "added_cations_1e14_per_cm2": {"Ge": 3.63, "In": 3.63}, "method": "Learned potentials made this structure. NEP89 quenched the two films, and PET-MAD relaxed them, and then, with every mass set to 25 u, melted the middle of the stack at 5000 K, held it at 3200 K for 4.5 ps, cooled it to 1400 K in 9 ps and then to 100 K, and relaxed it. r²SCAN at 500 eV (PAW, Γ point, dipole correction) then relaxed it for up to 12 steps, towards 0.12 eV/Å. Atoms tagged 0 stayed where the potentials put them, and those tagged 2 moved as one body. The undoped stacks' and crystalline oxides' values were calculated beforehand in the DFT code, with the same PAW files. A threshold shift is the vacuum step of a blank, which is the same stack with a layer of HfO₂, less this stack's.", "check_against_measurements": "This method missed its check: for six elements, differences between mean shifts were 0.32 V off, where 0.25 was allowed and predicting no change gives 0.44. That supports a large change's direction, and not its size. The other quantities are unchecked. No measured shift was compared for Ge. No measured shift was compared for In.", "limits": "There is no silicon channel, gate metal or fixed charge, and the layer was put at the interface by hand. The potentials have no explicit long-range electrostatics. PET-MAD's energies favour large dipoles more than r²SCAN's do, so it probably exaggerates differences between layers. The slab's free faces can set its gap. The melt's height is fixed by an assumed volume for each oxide, which the added thickness mostly repeats.", "note": "This is one small glass. Its step scatters from glass to glass by 0.6 to 1.2 V, depending on the layer, so only the mean of many is a prediction. A state's shares are as the DFT code divides it among the atoms, and another division would give other shares.", "zero_of_the_shifts": "The blank only adds HfO₂ to HfO₂, which should shift nothing, yet its vacuum step lies 0.26 ± 0.05 V from that of the stack with no layer, for an unknown cause. So the zero of these shifts is unsure by about that much, and those from the blank were mostly more negative than the measured ones. This layer's mean shift is negative from the blank and positive from the stack with no layer, so the calculation doesn't show which way it moves a threshold.", "threshold_shift_of_all_cells_V": {"mean": -0.031, "standard_error": 0.067, "cells": 126, "mean_from_the_stack_with_no_layer": 0.234}, "r2SCAN": {"vacuum_step_hafnia_less_silica_eV": -1.16, "slab_gap_eV": 3.027, "highest_filled_state_shares": {"Si": 0.0, "O": 0.96, "Hf": 0.04, "In": 0.0, "Ge": 0.0}, "lowest_empty_state_shares": {"Si": 0.01, "O": 0.49, "Hf": 0.04, "In": 0.43, "Ge": 0.03}, "threshold_shift_V": -0.623, "largest_force_left_eV_per_angstrom": 0.101, "dopants": {"Ge": {"effective_coordination_number": 3.98, "oxygen_bond_angstrom": 1.747, "share_of_its_oxygens_on_Si": 0.53, "share_of_its_oxygens_on_Hf": 0.33}, "In": {"effective_coordination_number": 4.95, "oxygen_bond_angstrom": 2.14, "share_of_its_oxygens_on_Si": 0.26, "share_of_its_oxygens_on_Hf": 0.74}}, "Si_O_Si_bridges": 42, "oxygens_on_one_Si": 12, "O_O_bonds": 0}, "structure_from_the_learned_potentials": {"cell_angstrom": [10.5, 10.5, 29.0], "elements": "Si Si Si O O Si O Si O O O O O Si O Si O Si O O O Si O O Si O O O O O Si Si Si O Si Si O Si O O O O Si O Si O O O O O Si Si O O O Si Si O O O Si O O Si O O O O O O O O O O Hf O Hf Hf Hf O O Hf O O O O O O Hf Hf O Hf Hf O O Hf Hf O O Hf Hf Hf O O O Hf O Hf O Hf Hf O O O O O Hf O O Hf O O O O O O O O O O Hf O O O O O Hf O O Hf O O O Hf In In Ge O O Ge O O O O O O In O O O O O Ge O Ge In", "tags": "0111111110000101010111011111001000110011111001111100000000010000100101112111222211211221122121221212212121112212111211221111212112112221212222211111111111111111111111", "positions_angstrom": [[6.223, 4.49, 6.516], [6.454, 3.928, 9.675], [8.625, 2.317, 10.862], [3.106, 3.26, 12.281], [8.124, 5.939, 12.698], [0.748, 5.885, 10.62], [9.681, 6.198, 10.414], [1.196, 5.225, 13.73], [0.779, 3.595, 13.813], [4.187, 0.811, 5.865], [7.568, 8.087, 5.967], [6.368, 3.982, 8.044], [7.666, 4.291, 5.768], [4.194, 5.089, 14.634], [9.73, 7.758, 7.448], [4.555, 9.841, 11.052], [4.166, 2.169, 8.06], [5.738, 9.491, 13.814], [9.373, 4.705, 7.703], [9.335, 0.851, 10.893], [1.209, 1.446, 11.877], [0.031, 0.327, 11.883], [4.89, 8.663, 6.321], [9.994, 0.29, 13.403], [7.851, 7.567, 12.922], [7.282, 5.236, 10.18], [7.85, 7.791, 11.282], [5.989, 9.366, 10.408], [3.679, 10.112, 8.159], [10.27, 10.38, 7.176], [6.862, 9.426, 9.0], [9.988, 9.17, 8.19], [6.169, 7.696, 6.776], [6.127, 0.39, 8.341], [8.216, 6.197, 11.05], [4.69, 3.608, 12.167], [9.416, 6.224, 5.419], [9.2, 7.764, 5.914], [9.627, 3.301, 10.04], [1.055, 4.809, 9.442], [2.678, 5.575, 14.224], [0.654, 9.43, 11.36], [1.655, 8.74, 10.266], [8.571, 9.499, 8.867], [10.389, 3.931, 8.715], [4.914, 6.105, 15.615], [7.219, 2.528, 10.074], [8.272, 2.585, 12.481], [1.678, 7.145, 10.362], [6.43, 7.997, 13.568], [9.216, 4.729, 6.072], [3.746, 9.859, 6.539], [6.428, 7.874, 8.4], [5.076, 3.48, 5.911], [2.205, 9.547, 5.998], [0.645, 10.102, 5.843], [0.906, 2.618, 6.173], [0.977, 9.071, 8.81], [0.717, 1.18, 5.371], [5.107, 3.935, 10.616], [3.995, 2.358, 6.439], [5.842, 6.102, 6.478], [2.51, 2.918, 6.047], [4.596, 0.791, 8.822], [4.38, 0.849, 10.416], [0.59, 2.769, 7.793], [10.373, 3.712, 5.496], [3.197, 9.098, 10.583], [10.183, 8.895, 5.148], [9.002, 8.237, 13.805], [4.616, 9.749, 12.658], [4.968, 4.843, 13.197], [9.852, 4.682, 22.03], [7.966, 3.402, 19.836], [8.111, 4.839, 18.321], [2.791, 8.919, 18.106], [1.104, 0.547, 22.323], [6.352, 8.455, 23.42], [2.848, 3.208, 23.422], [6.352, 9.929, 22.031], [2.763, 6.05, 18.222], [9.748, 2.124, 19.704], [6.352, 1.956, 21.838], [1.149, 3.249, 19.903], [4.578, 8.61, 19.826], [4.6, 1.912, 23.795], [1.102, 1.917, 23.796], [4.589, 0.731, 19.918], [6.45, 2.138, 19.744], [9.852, 3.21, 23.423], [2.854, 9.932, 22.037], [9.865, 7.409, 19.697], [6.349, 3.207, 23.422], [9.78, 3.585, 18.227], [1.102, 7.165, 23.796], [9.855, 8.46, 23.424], [4.427, 10.046, 18.27], [2.852, 1.959, 21.837], [6.136, 8.995, 17.919], [4.602, 0.545, 22.322], [4.6, 5.793, 22.316], [8.258, 9.76, 17.759], [6.355, 7.205, 21.833], [4.602, 6.136, 20.214], [8.098, 1.912, 23.794], [1.055, 10.02, 18.599], [8.299, 4.857, 16.299], [2.92, 2.195, 19.742], [8.103, 7.162, 23.789], [1.101, 5.798, 22.32], [6.335, 7.554, 19.697], [1.098, 4.359, 23.849], [10.094, 8.689, 18.015], [2.537, 0.975, 18.004], [2.317, 1.506, 14.627], [4.601, 4.353, 23.844], [1.175, 4.658, 18.481], [1.044, 6.002, 20.166], [9.858, 1.961, 21.839], [2.853, 8.457, 23.422], [8.077, 7.962, 16.584], [3.034, 3.522, 18.152], [10.035, 6.084, 18.04], [4.7, 1.324, 16.784], [8.1, 4.354, 23.845], [8.182, 6.079, 20.077], [9.854, 9.932, 22.036], [8.105, 8.59, 19.593], [9.86, 0.688, 18.289], [6.351, 4.679, 22.03], [2.85, 7.421, 19.698], [4.72, 3.246, 19.985], [4.604, 7.16, 23.789], [2.851, 7.209, 21.836], [9.863, 7.211, 21.836], [1.15, 0.763, 20.21], [8.101, 5.794, 22.318], [1.103, 8.56, 20.022], [2.849, 4.681, 22.034], [8.102, 0.543, 22.323], [4.604, 9.602, 23.847], [8.101, 9.604, 23.848], [1.104, 9.607, 23.852], [2.868, 2.377, 16.352], [6.111, 7.6, 16.174], [4.632, 4.874, 18.496], [1.924, 2.34, 13.172], [0.974, 5.534, 12.176], [0.485, 8.877, 15.455], [6.985, 1.855, 13.462], [6.926, 0.107, 13.529], [7.01, 1.055, 17.914], [8.076, 0.888, 20.265], [6.328, 6.192, 18.152], [4.061, 3.675, 15.443], [0.114, 5.784, 14.805], [9.979, 7.228, 16.212], [7.1, 2.433, 15.143], [6.298, 3.492, 17.792], [8.655, 10.459, 15.868], [5.491, 2.309, 12.724], [5.22, 9.349, 15.317], [9.647, 9.667, 14.687], [1.214, 3.6, 16.541], [6.275, 2.098, 16.661], [9.914, 3.905, 15.681]]}, "structure_after_r2SCAN": {"cell_angstrom": [10.5, 10.5, 29.0], "elements": "Si Si Si O O Si O Si O O O O O Si O Si O Si O O O Si O O Si O O O O O Si Si Si O Si Si O Si O O O O Si O Si O O O O O Si Si O O O Si Si O O O Si O O Si O O O O O O O O O O Hf O Hf Hf Hf O O Hf O O O O O O Hf Hf O Hf Hf O O Hf Hf O O Hf Hf Hf O O O Hf O Hf O Hf Hf O O O O O Hf O O Hf O O O O O O O O O O Hf O O O O O Hf O O Hf O O O Hf In In Ge O O Ge O O O O O O In O O O O O Ge O Ge In", "tags": "0111111110000101010111011111001000110011111001111100000000010000100101112111222211211221122121221212212121112212111211221111212112112221212222211111111111111111111111", "positions_angstrom": [[6.223, 4.49, 6.516], [6.612, 3.862, 9.616], [8.756, 2.239, 10.742], [3.286, 3.273, 12.094], [8.293, 6.014, 12.626], [0.91, 5.889, 10.472], [9.841, 6.252, 10.385], [1.462, 5.09, 13.499], [0.978, 3.474, 13.507], [4.187, 0.811, 5.865], [7.568, 8.087, 5.967], [6.368, 3.982, 8.044], [7.666, 4.291, 5.768], [4.463, 5.018, 14.437], [9.73, 7.758, 7.448], [4.616, 9.849, 11.075], [4.166, 2.169, 8.06], [5.826, 9.463, 13.83], [9.373, 4.705, 7.703], [9.496, 0.793, 10.73], [1.443, 1.376, 11.528], [0.221, 0.316, 11.706], [4.89, 8.663, 6.321], [10.294, 0.446, 13.256], [7.96, 7.641, 12.723], [7.495, 5.115, 10.143], [7.832, 7.722, 11.079], [6.051, 9.395, 10.43], [3.679, 10.112, 8.159], [10.27, 10.38, 7.176], [6.873, 9.427, 8.994], [9.988, 9.17, 8.19], [6.169, 7.696, 6.776], [6.127, 0.39, 8.341], [8.357, 6.164, 10.971], [4.868, 3.571, 12.033], [9.416, 6.224, 5.419], [9.2, 7.764, 5.914], [9.743, 3.327, 10.075], [1.121, 4.818, 9.287], [2.923, 5.429, 14.064], [0.748, 9.339, 11.333], [1.751, 8.717, 10.206], [8.571, 9.499, 8.867], [10.389, 3.931, 8.715], [5.148, 6.031, 15.455], [7.375, 2.439, 9.92], [8.418, 2.502, 12.328], [1.854, 7.127, 10.176], [6.582, 8.002, 13.516], [9.216, 4.729, 6.072], [3.746, 9.859, 6.539], [6.428, 7.874, 8.4], [5.076, 3.48, 5.911], [2.205, 9.547, 5.998], [0.645, 10.102, 5.843], [0.906, 2.618, 6.173], [0.977, 9.071, 8.81], [0.717, 1.18, 5.371], [5.26, 3.869, 10.496], [3.995, 2.358, 6.439], [5.842, 6.102, 6.478], [2.51, 2.918, 6.047], [4.596, 0.791, 8.822], [4.416, 0.848, 10.424], [0.59, 2.769, 7.793], [10.373, 3.712, 5.496], [3.271, 9.1, 10.592], [10.183, 8.895, 5.148], [9.156, 8.468, 13.351], [4.696, 9.724, 12.685], [5.214, 4.844, 12.985], [10.288, 4.51, 21.615], [8.391, 3.247, 19.468], [8.489, 4.728, 17.991], [3.198, 8.77, 17.668], [1.539, 0.375, 21.908], [6.788, 8.283, 23.004], [3.284, 3.037, 23.007], [6.788, 9.757, 21.615], [3.153, 5.919, 17.815], [10.143, 2.004, 19.296], [6.788, 1.785, 21.422], [1.528, 3.081, 19.448], [4.974, 8.479, 19.369], [5.036, 1.74, 23.38], [1.538, 1.745, 23.38], [5.017, 0.598, 19.383], [6.825, 2.011, 19.367], [10.288, 3.039, 23.007], [3.289, 9.76, 21.621], [10.308, 7.272, 19.317], [6.785, 3.036, 23.006], [10.122, 3.428, 17.757], [1.538, 6.993, 23.38], [10.291, 8.288, 23.009], [4.853, 9.884, 17.7], [3.288, 1.787, 21.421], [6.643, 8.919, 17.645], [5.038, 0.373, 21.906], [5.036, 5.622, 21.9], [8.671, 9.703, 17.495], [6.791, 7.034, 21.418], [5.036, 6.0, 19.796], [8.534, 1.74, 23.378], [1.497, 9.878, 18.201], [8.626, 4.875, 15.986], [3.348, 2.03, 19.332], [8.539, 6.99, 23.374], [1.537, 5.627, 21.904], [6.753, 7.471, 19.336], [1.534, 4.187, 23.433], [10.509, 8.574, 17.636], [2.925, 0.841, 17.548], [2.635, 1.391, 14.266], [5.036, 4.182, 23.428], [1.583, 4.533, 18.076], [1.474, 5.837, 19.77], [10.294, 1.79, 21.423], [3.289, 8.286, 23.007], [8.479, 7.938, 16.196], [3.436, 3.394, 17.774], [10.46, 5.954, 17.674], [5.1, 1.258, 16.368], [8.536, 4.183, 23.429], [8.615, 5.929, 19.696], [10.29, 9.76, 21.62], [8.571, 8.437, 19.271], [10.317, 0.574, 17.92], [6.787, 4.507, 21.615], [3.278, 7.294, 19.286], [5.112, 3.121, 19.62], [5.039, 6.988, 23.373], [3.287, 7.037, 21.42], [10.298, 7.039, 21.421], [1.641, 0.597, 19.809], [8.537, 5.622, 21.902], [1.543, 8.41, 19.626], [3.285, 4.51, 21.618], [8.538, 0.372, 21.907], [5.04, 9.43, 23.432], [8.536, 9.432, 23.432], [1.54, 9.436, 23.437], [3.205, 2.253, 15.984], [6.556, 7.386, 15.916], [5.016, 4.774, 18.068], [2.124, 2.241, 12.865], [1.277, 5.471, 11.968], [0.78, 8.782, 15.014], [7.144, 1.81, 13.308], [6.99, 0.089, 13.551], [7.419, 1.012, 17.545], [8.49, 0.701, 19.825], [6.758, 6.125, 17.781], [4.453, 3.565, 15.16], [0.364, 5.656, 14.53], [10.346, 7.137, 15.878], [7.501, 2.482, 14.892], [6.673, 3.44, 17.481], [8.999, 10.463, 15.628], [5.632, 2.259, 12.615], [5.363, 9.216, 15.355], [9.927, 9.674, 14.412], [1.581, 3.488, 16.15], [6.647, 2.063, 16.351], [10.174, 3.746, 15.418]]}, "run_times": ["melt and quench of 2 cells with the learned potential PET-MAD, 64 runs (166 atoms): 2,093 to 8,731 s each on 4 vCPUs (AMD EPYC, Intel Xeon).", "r²SCAN relaxation, 128 runs (166 atoms): 123 to 1,197 s each on 16 vCPUs (AMD EPYC, Intel Xeon).", "HSE06 single point, 4 runs (166 atoms): 577 to 977 s each on 16 vCPUs (AMD EPYC, Intel Xeon)."]}